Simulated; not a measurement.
{"formula": "Cu2O", "space_group": "Pn-3m", "property": "point defect", "of": {"defect": "Cl on O's site"}, "method": {"name": "r²SCAN supercell at one k-point, searched from several starting structures in PBEsol, corrected for its size, and set against HSE06's band edges", "program": "VASP 6.6.1, with our DFT code for the band edges and the permittivity, and pydefect 0.10.1 for the correction", "known_error": "Twenty donors' levels were 0.15 eV from measured ones on average, but the seven deeper than 0.1 eV were 0.4 off and the worst 1.4; formation energies were 0.5 eV off for Schottky and Frenkel pairs, nearly all in halides, and a like calculation of neutral oxygen vacancies was 0.8 eV off."}, "notes": ["Charges from +1 to −1 were calculated, in a supercell of 54 atoms whose images lie 9.5 Å apart. There, at one mean-value k-point, away from Γ, VASP relaxed nine defect structures with PBEsol, and then, with r²SCAN, the best at each charge that the defect held. A relaxation stops, often at its first step in the second functional, once it is predicted to gain under 4 meV more in the first or 8 meV in the second, and that gain is counted. One that runs out of steps may have up to 50 meV left. The size correction (after Kumagai and Oba) uses a static permittivity of 9.2.", "Only the nearest neighbours are listed, so longer bonds may be left out.", "The remaining notes are on the crystal's structure and ground state.", "r²SCAN binds monovalent Cu in oxides too weakly against divalent Cu and the metal, by about 0.1 eV for each Cu atom in our test against measurement. So it makes Cu₂O unstable against CuO and Cu, though the real one is stable.", "r²SCAN puts Cu's and Ag's filled d levels too high, so such a compound's gap is typically 0.8 to 1.5 eV too narrow, and can close."], "caution": "Some of these results are doubtful; see the notes after them.", "values": {"stable_charges": null, "transition_levels": null, "formation_energy_with_fermi_level_at_valence_band_top_eV": null, "formation_energy_with_fermi_level_in_mid_gap_eV": null}, "structure": {"origin_choice": 2, "cell": {"a": 4.246}, "sites": [["Cu", "4b", 0, 0, 0], ["O", "2a", 0.25, 0.25, 0.25]], "relaxed_in": "r²SCAN", "starting_structure": "a measured one from the Crystallography Open Database"}, "ground_state": {"method": "r²SCAN", "program": "our DFT code", "energy_above_hull_meV_per_atom": 27, "magnetic_order": "none"}, "notes_on_the_results": {"notes": ["The band edges are HSE06's, by our DFT code, 2.0 eV apart. Aligned by the mean electrostatic potential, HSE06's valence-band top lies 0.85 eV below r²SCAN's, and its conduction-band bottom 0.39 eV above r²SCAN's, whose gap is 0.79 eV with the supercell's settings. Unless it is said below, a deep level stays put while those edges move, so its depth changes by that edge's shift.", "The defect's levels aren't settled, since at a charge of −1 the whole cell rearranged. Started from the same rearrangement, the perfect supercell gains nothing that matters in PBEsol, so the rearrangement is the defect's own, and reaches too far for this cell.", "The study goes on without counting those runs of the defect, so none of the numbers below is settled. As the Fermi level rises through the gap, the defect's charge goes from +1 to 0, then −1. (+1/0) lies 0.76 eV above the valence-band top and 1.27 eV below the conduction-band bottom. (0/−1) lies 1.41 eV above the valence-band top and 0.62 eV below the conduction-band bottom. A missing state could only deepen the donor level.", "At a charge of +1, it has 5 Cu at 2.22 to 2.63 Å, where O had 4 Cu at 1.84 Å, and lies 1.5 Å off the site, and 3 Cu atoms have moved 0.6 to 0.7 Å off their sites. At a charge of 0, with one unpaired electron, it has 6 Cu at 2.26 to 2.75 Å and 1 O at 2.72 Å, where O had 4 Cu at 1.84 Å, and lies 1.6 Å off the site, and 2 Cu atoms have moved 0.7 to 0.8 Å off their sites. At a charge of −1, it has 6 Cu at 2.31 to 2.65 Å and 1 O at 2.68 Å, where O had 4 Cu at 1.84 Å, and lies 1.7 Å off the site, and 4 Cu atoms have moved 0.6 to 0.8 Å off their sites.", "Formation energy, not settled: 2.12 eV with the Fermi level in mid-gap (1.36 eV at the valence-band top and 1.50 eV at the conduction-band bottom), under the conditions of growth that favour the defect most, with chemical potentials, counted from the elements at 0 K, of −1.20 eV for Cl and −1.54 eV for O, in equilibrium with Cl₂ gas at 1000 K and 1 bar and elemental Cu. These energies put the crystal 27 meV per atom above its competing phases of other formulas, which is within the functional's error, so it is taken as level with them, which narrows the chemical potentials' range or fixes them.", "At a charge of +1 the defect can capture an electron from the conduction-band bottom, which frees 1.27 eV. Its luminescence isn't settled, since its levels aren't, so these numbers are only for information. The atoms then move, by 3.0 amu^½ Å in mass-weighted distance, and give 0.15 eV to phonons, so the emission peaks at 1.13 eV. Of that relaxation, 0.02 eV is the correction for the cell's size, mostly for the ions' polarisation beyond it. The motion and its forces are only those within the cell. By the forces that set off that motion, the phonons' mean energy is 22 meV, and so the Huang–Rhys factor is 6.5. That makes the band 0.13 eV wide at half its height in the cold, and 0.21 eV at 300 K. The two states' parabolas cross 2.2 eV up, which is the classical barrier to capture without light. Any error in HSE06's gap passes into these energies.", "At a charge of −1 at least one starting structure didn't settle, or rearranged the whole cell, and is left out.", "These further numbers aren't settled. Another state at a charge of −1 isn't counted, since the whole cell rearranged. If it is counted, then by r²SCAN's own states, at +1, 0 and −1, (0/−1) lies 0.89 eV below the conduction-band bottom."]}, "run_times": {"this_property": ["Our DFT code, r²SCAN single point (6 atoms, 108 k-points): 4 s on 4 vCPUs (AMD EPYC).", "Our DFT code, HSE06 single point (6 atoms, 256 k-points): 11 s on 16 vCPUs (AMD EPYC).", "Our DFT code, r²SCAN single point with band energies (6 atoms, 256 k-points, bands at 4 k-points): 6 s on 4 vCPUs (AMD EPYC).", "Our DFT code, r²SCAN DFPT Γ-point phonons, permittivity and Born charges with their ground state (6 atoms, 500 k-points, 500-point k-mesh for the density and further k-points of its own for the field's response): 13 s on 16 vCPUs (AMD EPYC).", "pydefect, finite-size charge corrections, 10 runs: 2 s each on 4 vCPUs (Intel Xeon), summing to 20 s.", "Its runs, timed or not, include those on the perfect crystal, and any on an element, but not those behind its hull of competing phases."]}}